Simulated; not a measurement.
{"step": "TaH(NH3)Cp2* → TaH(NH2)Cp2* + H*", "abbreviations": {"Cp": "cyclopentadienyl, C5H5"}, "face": "ε-TaN(10-11)", "about": "Part of a network of reactions for the thermal atomic layer deposition of TaN on itself. The slab was cut from the crystal at rev-vdW-DF2's lattice (a = 5.210, c = 2.913 Å), and is 9.2 Å thick, with its lowest 58% of atoms held and N outermost. In rev-vdW-DF2 it had the lowest surface energy of 12 endings with the film's own formula, of 4 low-index faces that aren't polar, each in its smallest cell. In rev-vdW-DF2's tests of this slab with Cl, CO and an adatom, a finer k-mesh than the energies' moved an energy of adsorption by up to 0.02 eV (0.7%), a wider cell (where the site was the same) by 0.006 eV (0.3%), and more held layers by 0.03 eV (1.1%), where the percentages are of those energies' mean size. Vibrations are taken on a rigid slab, so by the reduced mass the stretch of a bond to one of its N, other than H's, can be a quarter or more too low. The film is taken to be this form of the crystal, though it may grow in another, or be amorphous.", "method": "Plane-wave PAW DFT in our DFT code. rev-vdW-DF2 made the structures and vibrations, from starts that learned potentials proposed, and r²SCAN+rVV10, optB88-vdW and RPBE are single points on those structures. optB88-vdW is close kin to rev-vdW-DF2, so their agreement shows little, and RPBE has no dispersion, so it binds large fragments too weakly. A star marks what is adsorbed. Each fragment is alone in its cell on a clean face, where a film that grows is crowded and rough. Energies are electronic, with no zero-point energy unless they say so. The slab is Ta84N84, with its lowest 98 atoms held, in a cell of 1.96 nm² by 27.5 Å, with a dipole correction. Its k-mesh is 2×2 shifted for structures and 2×2 shifted for energies, which are extrapolated from a Gaussian smearing of 0.2 eV. Each energy had a search for lower electronic states. rev-vdW-DF2's also tested for a magnet, and the other methods have spin only where it found one. Wavenumbers are with the slab held still, so by the reduced mass the stretch of a bond to one of its atoms is too low, by up to about half where that atom is much the lighter. Reactants and products are each at their lowest found, and apart, from runs that aren't among those timed here. Atoms count as bonded within 1.22 times the sum of their covalent radii plus 0.1 Å, and hollows of different stacking aren't told apart.", "search": "The learned potential PET-MAD began 18 scans and 40 guesses with the bonds half made, and refined the lowest, which it also tried at 24 other places. Another learned potential climbed from 32 copies of the lowest tops. A second search began from a low pose of TaH(NH3)Cp2* that DFT had relaxed. DFT tried 4 of the lowest paths, and a lower one may exist. Moves between sites and conformers are taken to be faster than the step. One calculator jumped between all these structures, which is the likely cause of any warning on its trajectory's energy.", "known_errors": ["Against 15 barriers of small molecules on Ru, Rh, Ir and NiAl, derived from measurements (three are those of functionals that match molecular beams, one of them RPBE), the mean absolute error was 0.41 eV (46% of the mean size) in rev-vdW-DF2, 0.50 (55%) in r²SCAN+rVV10, 0.35 (39%) in optB88-vdW and 0.16 (18%) in RPBE. On average rev-vdW-DF2 put the 7 from the gas 0.56 eV (77%) too low, the 5 splittings on the surface 0.29 eV (31%) too low and the 3 recombinations 0.28 eV (22%) too high. In rev-vdW-DF2, 29 differences between them of over 0.2 eV (0.87 on average) were 58% off, and 86% had the right sign. So rev-vdW-DF2 missed our pass mark (0.2 eV and 25%, with differences under 50% off and 85% right in sign). RPBE met it. Trends between faces are barely tested. No measured case had a halogen, a precursor or a large ligand, or was on Mo or a silicide.", "In all 26 whole reactions that were checked against tabulated enthalpies (of metal halides, carbonyls and RuO₄), all four methods put the way from the gaseous precursor to the film too far uphill, by a mean 1.6 to 1.9 eV a molecule (47% to 57% of the mean size). Their spread doesn't show this error, and how it's shared among the steps is unknown.", "A random 162 steps were searched again on PET-MAD alone, about three times as hard and from another seed. In rev-vdW-DF2 its top was over 0.1 eV lower (about 14% of a typical barrier) in 24, and that much higher in 11. Only 10 of the lower ones were converged saddles that lead to the products, and those were at most 0.5 eV lower.", "As a test of the program alone, VASP made r²SCAN+rVV10 single points on the same structures for 1099 steps of smaller fragments without spin. Its barriers differed from our DFT code's by a mean 0.004 eV (0.6% of their mean size), and by at most 0.03."], "outcome": "The top is a saddle that was converged on DFT's forces, with a negative curvature along its mode. DFT relaxations from its two sides gave the structures before and after it. Those could stop at 0.05 eV/Å, so either may be a shelf and no true minimum.", "top_above_the_reactants_eV": {"rev-vdW-DF2": 0.87, "r²SCAN+rVV10": 0.85, "optB88-vdW": 0.7, "RPBE": 0.02, "range": "0.85 eV, 139% of their mean size (0.17 eV without RPBE)"}, "reaction_energy_eV": {"rev-vdW-DF2": -1.34, "r²SCAN+rVV10": -1.37, "optB88-vdW": -1.47, "RPBE": -1.62, "range": "0.28 eV, 19% of their mean size (0.13 eV without RPBE)", "signs": "agree"}, "rates": {"about": "By transition-state theory, at kT/h over the highest in free energy of the top and the two sides, with no tunnelling, diffusion or count of equivalent paths. Where two fragments meet, a constant is per site, and is to be multiplied by both coverages. The adsorbate's atoms vibrate harmonically on a rigid slab, with imaginary modes and those under 50 cm⁻¹ raised to that, which understates the entropy of what is loosely bound.", "°C": [200, 300, 400], "forward": {"rev-vdW-DF2_zero_point_change_to_the_top_eV": -0.08, "rev-vdW-DF2_prefactor_over_the_top_at_300_°C_per_s": "1.6e+13", "log10_rate_constant_per_s": {"rev-vdW-DF2": [4.8, 6.3, 7.3], "r²SCAN+rVV10": [4.9, 6.4, 7.4], "optB88-vdW": [6.6, 7.8, 8.6], "RPBE": [13.0, 13.1, 13.1], "range": [8.2, 6.8, 5.8], "range_without_RPBE": [1.8, 1.5, 1.3]}}, "backward": {"rev-vdW-DF2_zero_point_change_to_the_top_eV": -0.05, "rev-vdW-DF2_prefactor_over_the_top_at_300_°C_per_s": "1.7e+13", "log10_rate_constant_per_s": {"rev-vdW-DF2": [-9.8, -5.7, -2.9], "r²SCAN+rVV10": [-10.1, -6.0, -3.1], "optB88-vdW": [-9.4, -5.4, -2.6], "RPBE": [-4.6, -1.4, 0.8], "range": [5.5, 4.6, 3.9], "range_without_RPBE": [0.7, 0.6, 0.5]}}}, "in_rev-vdW-DF2": {"apart": {"TaH(NH3)Cp2*": "Ta to 2 N and 4 Ta; C to 3 Ta; H to 1 Ta (×3); C to 1 Ta (×4); C to 2 Ta (×3)", "TaH(NH2)Cp2*": "Ta to 2 N and 4 Ta; C to 1 Ta (×3); C to 2 Ta; H to 2 Ta; N to 2 Ta", "H*": "H to 2 Ta"}, "along_the_path": {"before": {"eV_against_the_top_on_the_structures_mesh": -0.63, "parting_N23–H26_Å": 1.05, "bonded": "Ta to 1 N and 2 Ta; C to 1 Ta (×2); C to 2 Ta; C to 3 Ta; H to 1 Ta (×2)"}, "top": {"eV_against_the_top_on_the_structures_mesh": 0.0, "parting_N23–H26_Å": 1.5, "bonded": "Ta to 1 N and 2 Ta; C to 1 Ta (×2); C to 2 Ta; C to 3 Ta; H to 1 Ta (×3)"}, "after": {"eV_against_the_top_on_the_structures_mesh": -0.87, "parting_N23–H26_Å": 2.68, "bonded": "Ta to 1 N and 2 Ta; C to 1 Ta (×2); C to 2 Ta; C to 3 Ta; H to 1 Ta (×2); H to 2 Ta"}}, "at_the_top": {"bonds_to_the_slab_Å": {"Ta1–N(s)": [2.03], "Ta1–Ta(s)": [2.9, 3.21], "C4–Ta(s)": [2.18], "C6–Ta(s)": [2.36, 2.41], "C8–Ta(s)": [2.39, 2.53, 2.66], "H9–Ta(s)": [2.18], "C10–Ta(s)": [2.4], "H22–Ta(s)": [1.88], "H26–Ta(s)": [2.2]}, "own_bonds_Å": {"Ta1–C2": 2.28, "C2–C4": 1.53, "C4–C6": 1.56, "C6–C8": 1.52, "Ta1–C10": 2.35, "C2–C10": 1.5, "C8–C10": 1.53, "Ta1–C12": 2.49, "Ta1–C14": 2.51, "C12–C14": 1.42, "Ta1–C16": 2.47, "C14–C16": 1.42, "Ta1–C18": 2.44, "C16–C18": 1.42, "Ta1–C20": 2.44, "C12–C20": 1.42, "C18–C20": 1.42, "Ta1–H22": 1.97, "Ta1–N23": 2.19}, "bader_charge_e": -1.31, "bader_charges_e": {"Ta1": 1.97, "C2": -0.26, "C4": -0.36, "C6": -0.44, "C8": -0.41, "C10": -0.44, "C12": -0.13, "C14": -0.13, "C16": -0.15, "C18": -0.14, "C20": -0.15, "N23": -1.06}, "work_function_eV": {"clean": 4.27, "with_it": 3.73}, "d_band_centre_of_the_bonded_atoms_when_clean_eV": 0.91, "largest_move_of_a_slab_atom_Å": 0.17, "wavenumbers_cm-1": "1280i 52 70 79 111 126 158 175 210 256 265 275 281 289 303 337 349 368 385 433 493 526 593 595 667 684 690 739 750 759 793 806 814 818 828 836 851 862 882 888 904 931 950 1004 1014 1027 1029 1039 1057 1060 1104 1115 1124 1143 1176 1191 1198 1249 1256 1270 1363 1367 1423 1432 1490 1520 2677 2922 2938 2972 3045 3123 3130 3141 3143 3156 3343 3441", "structure_Å": "Ta1 0.00 0.00 1.89; C2 1.26 1.87 2.25; H3 1.42 2.00 3.33; C4 1.52 3.18 1.52; H5 1.36 4.06 2.17; C6 2.97 3.14 0.96; H7 3.73 3.70 1.53; C8 3.23 1.64 0.81; H9 4.21 1.35 1.27; C10 2.16 0.87 1.59; H11 2.66 0.10 2.17; C12 -0.27 -0.29 4.34; H13 -0.67 0.53 4.93; C14 1.10 -0.53 4.08; H15 1.92 0.09 4.42; C16 1.21 -1.68 3.25; H17 2.12 -2.10 2.84; C18 -0.10 -2.16 3.01; H19 -0.37 -3.04 2.43; C20 -1.02 -1.30 3.68; H21 -2.10 -1.40 3.67; H22 -1.49 -1.07 1.17; N23 -1.75 1.30 2.05; H24 -1.51 2.27 2.30; H25 -2.50 1.00 2.68; H26 -2.47 1.54 0.75; Ta(s) 1.69 0.70 -0.76; Ta(s) -0.77 -1.41 -0.53; N(s) -0.21 0.54 -0.06; Ta(s) 1.35 4.12 -0.45; Ta(s) 4.07 3.17 -1.19; Ta(s) 5.00 0.46 -0.55; Ta(s) -1.64 1.34 -1.27"}}, "notes": ["Whatever has over nine atoms other than H is in a wider cell than the rest. Each energy is taken against its own cell's clean slab."], "doubts": ["Some of these results are doubtful; see the notes after them."], "notes_on_the_results": {"doubts": ["TaH(NH3)Cp2* has a ring that lies on the slab, and holds its Ta by only one carbon, so it's well on the way to splitting.", "TaH(NH2)Cp2* has a ring that lies on the slab, and holds its Ta by only one carbon, so it's well on the way to splitting."]}, "run_times": ["a search for a fragment's poses with the learned potential PET-MAD (194 atoms): 3,048 s on 16 vCPUs (Intel Xeon).", "a search for a step's saddles with the learned potential PET-MAD, 2 runs (194 atoms): 2,606 to 3,398 s each on 16 vCPUs (AMD EPYC, Intel Xeon).", "rev-vdW-DF2 search for a saddle and its ends in our DFT code, with the learned potential PET-MAD choosing the steps, 3 runs (194 atoms): 3,283 to 6,622 s each on 16 vCPUs (AMD EPYC, Intel Xeon).", "rev-vdW-DF2 relaxation of a slab in our DFT code (168 atoms): 202 s on 16 vCPUs (Intel Xeon).", "a run of our DFT code that needed more memory, 2 runs (168 to 194 atoms): 312 to 620 s each on 16 vCPUs (AMD EPYC, Intel Xeon).", "rev-vdW-DF2 single point on a slab in our DFT code, with a search for lower electronic states, 2 runs (168 to 194 atoms): 579 to 890 s each on 32 vCPUs (AMD EPYC).", "r²SCAN+rVV10 single point on a slab in our DFT code, with a search for lower electronic states, 2 runs (168 to 194 atoms): 550 to 1,000 s each on 16 vCPUs (AMD EPYC, Intel Xeon).", "optB88-vdW single point on a slab in our DFT code, with a search for lower electronic states, 2 runs (168 to 194 atoms): 195 to 496 s each on 16 vCPUs (AMD EPYC, Intel Xeon).", "RPBE single point on a slab in our DFT code, with a search for lower electronic states, 2 runs (168 to 194 atoms): 293 to 431 s each on 16 vCPUs (Intel Xeon).", "rev-vdW-DF2 single point on a slab in our DFT code, with a search for lower electronic states (168 atoms): 192 s on 16 vCPUs (AMD EPYC).", "searches for saddles and their ends with a learned potential, and not DFT (194 atoms): 37 s on one shared H100.", "rev-vdW-DF2 force constants of an adsorbate by finite differences in our DFT code, 5 runs (194 atoms): 2,872 to 5,563 s each on 16 vCPUs (AMD EPYC, Intel Xeon)."]}